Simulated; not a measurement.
{"formula": "Gd3LuV4O16", "space_group": "C222", "property": "Mössbauer parameters", "of": {"nucleus": "155Gd"}, "method": {"name": "r²SCAN", "program": "dft", "known_error": "In our tests its isomer shifts missed 17 measured ones by 0.02 mm/s on average, of a range of 0.7."}, "notes": ["The parameters are for atoms at rest. Velocities are for the γ ray of 86.5 keV. The coupling is eQVzz, for the ground level's tabulated quadrupole moment Q of +1270 mb (Stone, IAEA, INDC(NDS)-0833, 2021). A site's number counts its element's sites in the structure's order.", "The isomer shift is against a source in SmPd₃, from the density at the nucleus by a straight line that is fitted to the measured shifts of 17 sites. Thirteen of those sites are in closely related silicides, and none is in an oxide. In our tests on three metals, Vzz was 0.4 to 1.6 times the measured one.", "Spin–orbit coupling is left out, which can move the gradients at and beside Gd and Lu. In our tests it moved some heavy elements' by next to nothing, and Bi's in Bi₂Se₃ by over half.", "The gradients are those of the magnetic state, whose order, uneven filling of the orbitals or slight distortion can give a site a gradient or an asymmetry that the structure's symmetry forbids.", "The remaining notes are on the crystal's structure and ground state.", "In a wide-gap oxide of Ti, V, Nb, Ta, Mo or W, the gap in r²SCAN is typically 0 to 15% below the measured edge of absorption, by our tests.", "r²SCAN can choose the wrong magnetic order, or give one to a crystal that really has none."], "caution": "The crystal's structure or ground state is in some doubt; see the notes after the results.", "structure": {"cell": {"a": 6.31, "b": 10.121, "c": 10.141}, "sites": [["Gd", "2a", 0, 0, 0], ["Gd", "4k", 0.25, 0.25, 0.2526], ["Lu", "2c", 0.5, 0, 0.5], ["V", "2b", 0, 0.5, 0], ["V", "2d", 0, 0, 0.5], ["V", "4k", 0.25, 0.25, 0.7442], ["O", "8l", 0.0785, 0.159, 0.8373], ["O", "8l", 0.0793, 0.3441, 0.6527], ["O", "8l", 0.1726, 0.4082, 0.0914], ["O", "8l", 0.1757, 0.0905, 0.4094]], "relaxed_in": "r²SCAN", "starting_structure": "a guess, made by putting other elements into another crystal's structure, and relaxing or resizing it with learned potentials"}, "values": {"sites": {"Gd1": {"isomer_shift_mm_per_s": 0.6, "quadrupole_coupling_mm_per_s": 1.62, "Vzz_1e21_V_per_m2": 3.69, "asymmetry": 0.71, "Vzz_axis": "along a"}, "Gd2": {"isomer_shift_mm_per_s": 0.59, "quadrupole_coupling_mm_per_s": 3.72, "Vzz_1e21_V_per_m2": 8.46, "asymmetry": 0.01, "Vzz_axis": "at 85° to its shortest bond (to O)"}}, "mean_isomer_shift_mm_per_s": 0.59}, "ground_state": {"method": "r²SCAN", "program": "dft", "energy_above_hull_meV_per_atom": 3, "magnetic_order": "ferrimagnetic", "kind_of_order_is_decided_in_this_method": false}, "notes_on_the_results": {"notes": ["No hyperfine field is given, since in our tests at Eu and Gd its contact part was 3 to 8 times the whole measured field.", "The remaining notes are on the crystal's structure and ground state.", "The magnetic order is undecided, since the lowest states are too close to rank with confidence."]}, "run_times": {"this_property": ["r²SCAN single point with electric field gradients (24 atoms, 120 k-points, spin-polarised): 1.8 min on 16 vCPUs (Intel Xeon)."]}}